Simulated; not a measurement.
{"formula": "Sn2MoF8", "space_group": "P-1", "property": "a calculation that gave no result", "of": {"calculation": "magnetocrystalline anisotropy", "settings": {"functional": "r2SCAN", "self-consistent": false}}, "method": {"name": "magnetocrystalline anisotropy, for the crystal as relaxed in r²SCAN+U+rVV10 (U = 2.7 eV on Mo)", "program": "dft"}, "notes": ["The remaining notes are on the crystal's structure and ground state.", "r²SCAN+U+rVV10 can choose the wrong magnetic order, or give one to a crystal that really has none.", "With a U, an order of the d orbitals can distort a crystal far more than it really does."], "caution": "The crystal's structure or ground state is in some doubt; see the notes after the results.", "structure": {"cell": {"a": 5.09, "b": 5.304, "c": 6.807, "alpha": 74.56, "beta": 70.3, "gamma": 87.02}, "sites": [["Sn", "2i", 0.3154, 0.3974, 0.3339], ["Mo", "1a", 0, 0, 0], ["F", "2i", 0.1085, 0.7044, 0.5095], ["F", "2i", 0.1707, 0.6501, 0.0801], ["F", "2i", 0.2403, 0.1407, 0.1182], ["F", "2i", 0.2859, 0.0992, 0.7183]], "relaxed_in": "r²SCAN+U+rVV10 (U = 2.7 eV on Mo)", "starting_structure": "a calculated one from the Alexandria database"}, "ground_state": {"method": "r²SCAN+U+rVV10", "program": "dft", "energy_above_hull_meV_per_atom": 75, "magnetic_order": "ferromagnetic", "kind_of_order_is_decided_in_this_method": false}, "notes_on_the_results": {"notes": ["The anisotropy is not settled, since second variation couldn't be solved, and self-consistent runs alone aren't made for an order of so low a symmetry. The finest k-mesh has 112 points, with a smearing of 0.05 eV.", "The remaining notes are on the crystal's structure and ground state.", "The crystal's relaxation began in space group C2/m with 11 atoms in the primitive cell, and didn't keep that symmetry.", "Started from a learned potential's guess instead, DFT relaxes the crystal into another form, with space group P-1 and 14.43 Å³ per atom, which is 14 meV per atom lower, and which the energy above the hull doesn't count.", "The magnetic order is undecided, since the lowest states are too close to rank with confidence.", "The gap depends on the order: in r²SCAN+U+rVV10 and on the same k-points, another state, with opposed spins and no net moment, has a gap that is 0.16 eV wider.", "The gap in r²SCAN+U+rVV10 may be too narrow, but a U on Mo or W can also open a gap in a crystal that is really a metal."]}, "run_times": {"this_calculation": ["r²SCAN single point with force-theorem magnetic anisotropy, stopped by an error (11 atoms, 75 k-points, spin-polarised): 20 s on 16 vCPUs (AMD EPYC).", "r²SCAN single point (11 atoms, 75 k-points, spin-polarised): 30 s on 4 vCPUs (AMD EPYC).", "r²SCAN single point (11 atoms, 112 k-points, spin-polarised): 17 s on 16 vCPUs (AMD EPYC).", "pymatgen, Ewald sums of magnetic dipoles: 1 s on 4 vCPUs (AMD EPYC).", "Together these used 12 vCPU-minutes."]}}